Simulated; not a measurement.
{"title": "H₂O breaking the last Si–O back bond of (*O)Si(OH)₃, on α-quartz SiO₂(10-10) with 7.6 vicinal silanols per nm² (after 2 H₂O)", "sort": "cleavage of the last back bond", "process": "chemical etching, by neutral molecules or atoms in a vacuum, with no ions, light or solvent", "equation": "(*O)Si(OH)₃ + H₂O(g) → *OH + Si(OH)₄(g)", "notation": "A star marks an atom that is bound to the rest of the solid, a dot a dangling bond, and (g) one molecule or atom in the gas.", "surface": "α-quartz SiO₂(10-10) with 7.6 vicinal silanols per nm². The surface had already been through (*O)₃Si(OH) + H₂O(g) → (*O)₂Si(OH)₂ + *OH. Then came (*O)₂Si(OH)₂ + H₂O(g) → (*O)Si(OH)₃ + *OH. Each earlier step gave the lowest such product that a search found, whatever its barrier.", "molecules": ["H₂O, water"], "series": [{"series": "A molecule breaks one of a surface atom's bonds (the etchant: H₂O; the surface: α-quartz SiO₂(10-10) with 7.6 vicinal silanols per nm²; the site: 1; the bond: to *O (a back bond); the atom's end groups: (OH)₃; the atom's bonds to the solid: 1; the earlier steps: 2 × H₂O)", "what_changes": "the proton's relay", "here": "none"}, {"series": "A molecule breaks one of a surface atom's bonds (the etchant: H₂O; the proton's relay: none; the atom's end groups: (OH)₃; the atom's bonds to the solid: 1; the earlier steps: 2 × H₂O; the kind of bond: one to the solid)", "what_changes": "the surface and its site", "here": "α-quartz SiO₂(10-10) with 7.6 vicinal silanols per nm²; site 1; (*O)Si(OH)₃; bond to *O (a back bond)"}, {"series": "A molecule breaks one of a surface atom's bonds (the etchant: H₂O; the proton's relay: none; the surface: α-quartz SiO₂(10-10) with 7.6 vicinal silanols per nm²; the site: 1; the atom's end groups at first: (OH); the kind of bond: one to the solid; the earlier steps' gas: H₂O)", "what_changes": "the number of earlier steps on that atom", "here": "2, (*O)Si(OH)₃, bond to *O (a back bond)"}], "method": {"slab": "The slab was cut from the bulk crystal, with six planes of Si. Its lowest layers are held at the bulk's places, and their cut bonds are capped with OH. Its top was annealed with the learned potential PET-MAD-S 1.6, and r²SCAN+rVV10 then chose among several forms. For this record DFT relaxed all but the 50 held atoms of the slab's 126 (Si₃₀H₂₄O₇₂), in a periodic cell of 11.12 by 11.80 Å at 85° (1.31 nm²) that is 25 Å high. The cell's sides and the held atoms' places were set beforehand, with our DFT code, another plane-wave PAW code.", "dft": "Plane-wave PAW DFT in VASP 6.6.1, with a cutoff of 500 eV, the Γ point alone, Gaussian smearing of 0.01 eV and a dipole correction. Each gas is one molecule in a box, at the same cutoff. The PAW datasets are VASP's H_GW, O_GW_new and Si, whose projectors are applied in real space on slabs. Structures were converged on r²SCAN+rVV10's own forces, to 0.03 eV/Å unless a doubt says otherwise, by our optimiser, in which a learned potential only chooses the next point. Each energy is then a single point from a fresh start, with its total moment held at a whole number. Where a closed shell on a slab had orbitals that polarise easily, or a narrow gap, a start with opposed moments was tried too, and a triplet if that won, if the gap was narrow or, in r²SCAN+rVV10, if one atom had filled and empty levels close together. A molecule with a small gap was tried at other total moments. Other methods began from r²SCAN+rVV10's moments, and on a slab kept an open shell's total. The lowest state is given, and that search can miss a lower one. The values in HSE06-D3(BJ), rev-vdW-DF2 and RPBE are such single points on r²SCAN+rVV10's structures, and not those methods' own minima or saddles. RPBE has no dispersion term, so can put a state that dispersion binds, as it does a large adsorbed molecule, far too high. Short launches in RPBE start each run, seed its spins, and print the charges of r²SCAN+rVV10's orbitals, which they then hold still. Their energies and forces, of which VASP can warn, aren't used. HSE06's exact exchange is on VASP's coarser grid (PRECFOCK = Fast), which by an estimate puts about 1% of such cases off by 0.02 to 0.05 eV, or over 10% of a small value.", "search": "Paths were searched with the potential PET-MAD (PET-MAD-S 1.6, learned from r²SCAN without spin), with D3(BJ) added. From 1 choice of reacting atoms it relaxed 179 poses with the bonds half made, tried to climb from 27 of them to saddles, and drove the bonds from 16 other starts, and found 36 paths, repeats included. 4 of the lowest paths were then tried in DFT. The record gives one that runs downhill from the gas if there is one, and otherwise the lowest, preferring those without side reactions. Each saddle has a negative curvature in DFT, and was followed down on both sides. A lower path, or another reaction altogether, may exist. Any barrier between the gas and the path's start wasn't searched for in DFT. Beside those counts, a second search from 35 new starts, with another learned potential, offered DFT two further paths. The lowest product was also sought by a second search, from new starts.", "clusters": "A value “on a cluster” is the slab's in HSE06-D3(BJ), plus the named method's less HSE06-D3(BJ)'s on H8O5Si2, which is cut from each structure around the reacting atoms, with H on its 3 cut bonds. A gas is its own cluster. Those runs are PySCF's, all-electron and scalar-relativistic (X2C), with density fitting and no counterpoise correction. The functionals are in x2c-TZVPPall with added diffuse functions, and the VV10 and rVV10 terms are evaluated on densities that were converged without them. CCSD(T) is on restricted Hartree–Fock orbitals in x2c-TZVPPall, with a frozen core, and without the empty natural orbitals that MP2 and HSE06 hardly fill. MP2 adds those orbitals and the step to x2c-QZVPPall with diffuse functions, without extrapolating. Whatever the cluster leaves out, such as most of a molecule's binding by dispersion, stays the hybrid's. As a test of the cut, the change from r²SCAN+rVV10 to HSE06-D3(BJ) in the barrier differs by 0.00 eV between cluster and slab, or 0% of that value. In six steps of deposition, ωB97M-V's values on a cluster lay a mean 0.07 eV (6%) from its values on the whole slab in our DFT code, mostly binding more, and 0.19 eV (25%) for one adsorption.", "zero_point_terms": "They are harmonic, from the vibrations of 12 atoms at and around the reacting bonds, with all the others held. DFT's are from central differences of 0.03 Å, which soften the turning of an X–H, so that a free H₂'s or HF's reads up to about 200i cm⁻¹. "}, "known_errors": ["Where 17 saddles from the same search were set against experiments, mostly for small molecules on silicon and metals, r²SCAN+rVV10's energy from the gas was off by 0.38 eV on average (70% of their mean size), and too low in 16. Against seven measured activation energies of eliminations from silanes, halodisilanes and germanes in the gas, r²SCAN+rVV10 with zero-point terms was off by 0.18 eV on average (8%), and missed our mark on the changes between like reactions (0.28 eV off, or about 100% of their mean size). On those molecules ωB97M-V (7%) and CCSD(T) (5%) met our marks. The highest step of one atom's removal didn't predict the measured activation energies of eight whole etches of Si and SiO₂, and missed our mark. Three of those, all by halogens or their atoms, had a stage for which no path to a stable product was found, and the other five were off by 0.8 eV on average (about 80%). These checks, and any counts of repeated searches, are from calculations in our DFT code, another code. The quickest 26 of 28 steps that were searched afresh in both codes had the same sort of outcome, though in one a search found only a part of the path. Their r²SCAN+rVV10 barriers and other energies differed by a mean 0.018 eV (under 2%), and by at most 0.05 eV but for two reaction energies (0.13 and 0.28 eV), whose searches probably found different products. The other 2 weren't compared.", "In a random 44 steps with a whole barrier, a harder search from another seed moved that by a mean 0.04 eV (3%), and lowered no highest saddle by over 0.05 eV, but in two it found only a barrier 0.3 or 0.5 eV (5 or 48%) higher. Of eight with a partial or stray path, it lowered one by 1.05 eV (75% of those barriers' mean). Of 11 with no barrier, it gave a saddle in one. ", "Energies are electronic ones, extrapolated to no smearing, with no zero-point, thermal or entropy terms and no spin–orbit coupling. They hold for this slab and coverage, and the slab's size wasn't varied for this case.", "A surface that earlier steps prepared may not be in its lowest form. "], "reacting_bonds": {"mechanism_searched": "The reacting Si atom gains OH, and the O atom from which it parts gains H.", "site_and_mechanism": "directly", "bonds_to_form": ["Si71–O127", "O77–H128"], "bonds_to_break": ["O127–H128", "Si71–O77"]}, "outcome": "Two saddles were found on the path. The step's largest rise is from the adsorbed complex to the products apart.", "values": [{"quantity": "barrier", "definition": "The energy of saddle 2 less that of the adsorbed complex. It's the path's largest rise from a minimum to a later saddle. The path itself starts 0.15 eV above the latter, and no barrier between those two was calculated. Each method takes its own largest such value, among the sound states that it calculated, so in HSE06-D3(BJ), rev-vdW-DF2 and RPBE it's from the adsorbed complex to saddle 1.", "eV": {"r²SCAN+rVV10": 1.44, "CCSD(T) on a cluster": 1.62, "HSE06-D3(BJ)": 1.55, "rev-vdW-DF2": 1.4, "RPBE": 1.47, "ωB97M-V on a cluster": 1.54}, "agreement": "The slab's 3 methods with dispersion span 0.15 eV, or 10% of r²SCAN+rVV10's value.", "zero_point_term_to_add_eV": {"r²SCAN+rVV10": -0.09}}, {"quantity": "saddle's energy from the gas", "definition": "The energy of saddle 2 less that of the reactants apart. It's negative where the saddle lies below the gas's level. Each method takes its own largest such value, among the sound states that it calculated, so in HSE06-D3(BJ), rev-vdW-DF2 and RPBE it's from the reactants apart to saddle 1.", "eV": {"r²SCAN+rVV10": 0.63, "CCSD(T) on a cluster": 0.88, "HSE06-D3(BJ)": 0.79, "rev-vdW-DF2": 0.63, "RPBE": 1.11, "ωB97M-V on a cluster": 0.78}, "agreement": "The slab's 3 methods with dispersion agree on the sign, and span 0.16 eV, or 25% of r²SCAN+rVV10's value. RPBE, without dispersion, has the same sign as r²SCAN+rVV10.", "zero_point_term_to_add_eV": {"r²SCAN+rVV10": 0.04}}, {"quantity": "reverse barrier", "definition": "The energy of saddle 2 less that of the path's end. It's the largest such rise on the way back from the path's end. Each method takes its own largest such value, among the sound states that it calculated, so in HSE06-D3(BJ), rev-vdW-DF2 and RPBE it's from the path's end to saddle 1.", "eV": {"r²SCAN+rVV10": 0.91, "CCSD(T) on a cluster": 1.04, "HSE06-D3(BJ)": 0.99, "rev-vdW-DF2": 0.88, "RPBE": 1.23, "ωB97M-V on a cluster": 0.98}, "agreement": "The slab's 3 methods with dispersion span 0.11 eV, or 12% of r²SCAN+rVV10's value.", "zero_point_term_to_add_eV": {"r²SCAN+rVV10": -0.05}}, {"quantity": "largest rise", "definition": "Each method's own largest rise from one state to a later one, between the reactants and the products, among the states that it calculated. In r²SCAN+rVV10 it's from the adsorbed complex to the products apart.", "eV": {"r²SCAN+rVV10": 1.6, "CCSD(T) on a cluster": 1.62, "HSE06-D3(BJ)": 1.59, "rev-vdW-DF2": 1.48, "RPBE": 1.47, "ωB97M-V on a cluster": 1.58}, "agreement": "The slab's 3 methods with dispersion span 0.12 eV, or 8% of r²SCAN+rVV10's value.", "zero_point_term_to_add_eV": {"r²SCAN+rVV10": -0.11}}, {"quantity": "adsorption energy", "definition": "The energy of the adsorbed complex less that of the reactants apart. It's negative where the gas binds, before it reacts. Only places near the reacting sites were searched.", "eV": {"r²SCAN+rVV10": -0.82, "CCSD(T) on a cluster": -0.74, "HSE06-D3(BJ)": -0.77, "rev-vdW-DF2": -0.77, "RPBE": -0.36, "ωB97M-V on a cluster": -0.76}, "agreement": "The slab's 3 methods with dispersion agree on the sign, and span 0.05 eV, or 6% of r²SCAN+rVV10's value. RPBE, without dispersion, has the same sign as r²SCAN+rVV10.", "zero_point_term_to_add_eV": {"r²SCAN+rVV10": 0.13}}, {"quantity": "reaction energy", "definition": "The energy of the products apart less that of the reactants apart. It's negative where the step releases energy. The surface after was relaxed from this path's end, and may not be in its lowest form.", "eV": {"r²SCAN+rVV10": 0.79, "CCSD(T) on a cluster": 0.84, "HSE06-D3(BJ)": 0.82, "rev-vdW-DF2": 0.71, "RPBE": -0.1, "ωB97M-V on a cluster": 0.82}, "agreement": "The slab's 3 methods with dispersion agree on the sign, and span 0.11 eV, or 14% of r²SCAN+rVV10's value. RPBE, without dispersion, has the opposite sign to r²SCAN+rVV10.", "zero_point_term_to_add_eV": {"r²SCAN+rVV10": 0.01}}, {"quantity": "reaction energy before anything leaves", "definition": "The energy of the path's end less that of the reactants apart.", "eV": {"r²SCAN+rVV10": -0.28, "CCSD(T) on a cluster": -0.16, "HSE06-D3(BJ)": -0.21, "rev-vdW-DF2": -0.25, "RPBE": -0.12, "ωB97M-V on a cluster": -0.19}, "agreement": "The slab's 3 methods with dispersion agree on the sign, and span 0.07 eV, or 25% of r²SCAN+rVV10's value. RPBE, without dispersion, has the same sign as r²SCAN+rVV10.", "zero_point_term_to_add_eV": {"r²SCAN+rVV10": 0.08}}, {"quantity": "desorption energy of what leaves", "definition": "The energy of the products apart less that of the path's end. It includes the surface's relaxation afterwards, and no barrier to it was searched for.", "eV": {"r²SCAN+rVV10": 1.07, "CCSD(T) on a cluster": 1.01, "HSE06-D3(BJ)": 1.03, "rev-vdW-DF2": 0.96, "RPBE": 0.02, "ωB97M-V on a cluster": 1.01}, "agreement": "The slab's 3 methods with dispersion agree on the sign, and span 0.11 eV, or 10% of r²SCAN+rVV10's value.", "zero_point_term_to_add_eV": {"r²SCAN+rVV10": -0.07}}], "rate_constants": {"about": "log₁₀ of rates in s⁻¹ over one saddle at one site, by harmonic transition-state theory. Each takes its method's energies, and r²SCAN+rVV10's quantum vibrations of the atoms that the zero-point terms cover, with those under 50 cm⁻¹ raised to that. The spread is that of the methods with dispersion. It isn't the whole error, since tunnelling, other paths, anharmonic motion and the other atoms' entropy are left out. None is given where a barrier is too low for the theory, or from a molecule that the method binds by under 3kT. They haven't been checked against measurements, and aren't rates of growth or etching.", "tables": [{"of": "From the gas over saddle 2. It's for a free site and an ideal gas at 1 Torr, and holds while adsorbed molecules mostly desorb again. None is given where they would mostly fill the site. The products lie above this saddle, so the whole step can be far slower. In RPBE another of the path's rises is larger, so there the step can be slower than this.", "rates": [{"celsius": 25, "log10_per_second": {"r²SCAN+rVV10": null, "CCSD(T) on a cluster": -12.8, "HSE06-D3(BJ)": null, "rev-vdW-DF2": null, "RPBE": -13.7, "ωB97M-V on a cluster": null}}, {"celsius": 250, "log10_per_second": {"r²SCAN+rVV10": -3.9, "CCSD(T) on a cluster": -6.4, "HSE06-D3(BJ)": -5.2, "rev-vdW-DF2": -3.8, "RPBE": -6.9, "ωB97M-V on a cluster": -5.4}, "spread_in_decades": 2.6}, {"celsius": 600, "log10_per_second": {"r²SCAN+rVV10": -1.4, "CCSD(T) on a cluster": -2.9, "HSE06-D3(BJ)": -2.2, "rev-vdW-DF2": -1.3, "RPBE": -3.2, "ωB97M-V on a cluster": -2.3}, "spread_in_decades": 1.6}]}, {"of": "From the adsorbed complex over saddle 2. The molecule can desorb instead, so this doesn't rank gases by how readily they react. The products lie above this saddle, so the whole step can be far slower. In RPBE another of the path's rises is larger, so there the step can be slower than this.", "rates": [{"celsius": 25, "log10_per_second": {"r²SCAN+rVV10": -9.7, "CCSD(T) on a cluster": -12.7, "HSE06-D3(BJ)": -11.1, "rev-vdW-DF2": -8.7, "RPBE": -7.3, "ωB97M-V on a cluster": -11.4}, "spread_in_decades": 4.0}, {"celsius": 250, "log10_per_second": {"r²SCAN+rVV10": 0.2, "CCSD(T) on a cluster": -1.5, "HSE06-D3(BJ)": -0.6, "rev-vdW-DF2": 0.8, "RPBE": 1.6, "ωB97M-V on a cluster": -0.7}, "spread_in_decades": 2.3}, {"celsius": 600, "log10_per_second": {"r²SCAN+rVV10": 5.5, "CCSD(T) on a cluster": 4.5, "HSE06-D3(BJ)": 5.0, "rev-vdW-DF2": 5.8, "RPBE": 6.3, "ωB97M-V on a cluster": 4.9}, "spread_in_decades": 1.3}]}, {"of": "Backwards from the path's end over saddle 2. The molecule can desorb instead, so this doesn't rank gases by how readily they react.", "rates": [{"celsius": 25, "log10_per_second": {"r²SCAN+rVV10": -2.4, "CCSD(T) on a cluster": -4.7, "HSE06-D3(BJ)": -3.4, "rev-vdW-DF2": -1.7, "RPBE": null, "ωB97M-V on a cluster": -3.6}, "spread_in_decades": 3.0}, {"celsius": 250, "log10_per_second": {"r²SCAN+rVV10": 3.7, "CCSD(T) on a cluster": 2.4, "HSE06-D3(BJ)": 3.2, "rev-vdW-DF2": 4.2, "RPBE": null, "ωB97M-V on a cluster": 3.1}, "spread_in_decades": 1.8}, {"celsius": 600, "log10_per_second": {"r²SCAN+rVV10": 7.0, "CCSD(T) on a cluster": 6.2, "HSE06-D3(BJ)": 6.6, "rev-vdW-DF2": 7.2, "RPBE": null, "ωB97M-V on a cluster": 6.6}, "spread_in_decades": 1.0}]}]}, "notes": ["A separate search over sites and conformers found no product of this equation alone that lies more than 0.05 eV below this path's."], "states": {"about": "All of these are r²SCAN+rVV10's, unless a key names another method. An atom's number is its place in the cell, and a bonded neighbour is any atom within about 1.3 times the sum of the covalent radii, which at a saddle can be a mere contact. Energies count from the surface before the step, with any arriving gas far away. An imaginary wavenumber is from DFT's curvature along a direction that the optimiser's model gave, so its size is roughly a lower limit. Stiff vibrations are the harmonic ones above 1300 cm⁻¹, of the atoms around the reacting bonds alone. A slab's gap and edges are those of the whole thin slab at its k-points, surface states and underside included, so they aren't the material's own. Where a molecule has no bound empty level, its LUMO is a state of its box. The dipole is the whole cell's, and is positive where its positive end is on top. Bader's charges are from VASP's smooth valence density, in basins that critic2 found, and in tests lay up to 0.23 e from those of our DFT code (about 6% of Si's, and 10% of H's). ", "in_order": [{"state": "the surface before the step", "is": "a minimum", "lengths_Å": {"Si71–O77": 1.64}, "stiff_vibrations_per_cm": [3489, 3526, 3829], "bonded_neighbours_Å": {"Si71": "O111 1.60, O121 1.63, O77 1.64, O124 1.64", "O77": "Si67 1.64, Si71 1.64"}, "bader_charges_e": {"Si71": 3.23, "O77": -1.63}, "gap_eV": {"r²SCAN+rVV10": 6.37, "HSE06-D3(BJ)": 7.48}, "band_edges_from_the_vacuum_eV": {"r²SCAN+rVV10": {"highest_filled": -8.03, "lowest_empty": -1.66}, "HSE06-D3(BJ)": {"highest_filled": -8.95, "lowest_empty": -1.46}}, "dipole_e_Å": 0.06, "angles_deg": {"Si71–O77–Si67": 136}}, {"state": "the arriving gas", "is": "a molecule of H₂O", "lengths_Å": {"O127–H128": 0.96}, "stiff_vibrations_per_cm": [1629, 3778, 3882], "bonded_neighbours_Å": {"O127": "H128 0.96, H129 0.96", "H128": "O127 0.96"}, "bader_charges_e": {"O127": -1.25, "H128": 0.62}, "homo_lumo_gap_eV": {"r²SCAN+rVV10": 7.19, "HSE06-D3(BJ)": 7.95}}, {"state": "the adsorbed complex", "is": "a minimum off the path, the lowest that was found with the gas whole, which may lie at another site", "energy_eV": -0.82, "lengths_Å": {"O127–H128": 0.96, "H129–O115": 1.64, "O127–H107": 1.68}, "stiff_vibrations_per_cm": [1609, 3150, 3443, 3513, 3572, 3823], "bonded_neighbours_Å": {"H107": "O102 0.99", "O115": "H120 0.99, Si75 1.63", "O127": "H128 0.96, H129 1.00", "H128": "O127 0.96", "H129": "O127 1.00"}, "bader_charges_e": {"H107": 0.69, "O115": -1.51, "O127": -1.29, "H128": 0.64, "H129": 0.68, "sum over the atoms from the gas": 0.03}, "gap_eV": {"r²SCAN+rVV10": 6.35, "HSE06-D3(BJ)": 7.46}, "dipole_e_Å": 0.11}, {"state": "the path's start", "is": "a minimum", "energy_eV": -0.67, "lengths_Å": {"Si71–O127": 3.29, "O77–H128": 3.04, "O127–H128": 0.99, "Si71–O77": 1.67}}, {"state": "saddle 1", "is": "a saddle", "energy_eV": 0.62, "lengths_Å": {"Si71–O127": 1.74, "O77–H128": 2.29, "O127–H128": 1.04, "Si71–O77": 2.29}, "angles_deg": {"H128–O127–Si71": 126, "O77–Si71–O127": 77, "O127–H128–O77": 91, "Si71–O77–H128": 66}, "stiff_vibrations_per_cm": [1624, 2525, 2950, 3610, 3776, 3870], "bonded_neighbours_Å": {"Si71": "O111 1.61, O124 1.64, O121 1.64, O127 1.74", "O77": "Si67 1.59", "O127": "H129 1.01, H128 1.04, Si71 1.74", "H128": "O127 1.04"}, "bader_charges_e": {"Si71": 3.22, "O77": -1.56, "O127": -1.49, "H128": 0.72}, "gap_eV": {"r²SCAN+rVV10": 5.71, "HSE06-D3(BJ)": 6.78}, "dipole_e_Å": -0.26}, {"state": "intermediate 1", "is": "a minimum", "energy_eV": 0.46, "lengths_Å": {"Si71–O127": 1.72, "O77–H128": 2.57, "O127–H128": 1.05, "Si71–O77": 2.95}}, {"state": "saddle 2", "is": "a saddle", "energy_eV": 0.63, "lengths_Å": {"Si71–O127": 1.75, "O77–H128": 1.69, "O127–H128": 1.02, "Si71–O77": 2.89}, "angles_deg": {"H128–O127–Si71": 107, "O77–Si71–O127": 61, "O127–H128–O77": 139, "Si71–O77–H128": 52}, "stiff_vibrations_per_cm": [1532, 2552, 2807, 3191, 3591, 3860], "bonded_neighbours_Å": {"Si71": "O111 1.60, O121 1.60, O124 1.61, O127 1.75", "O77": "Si67 1.60", "O127": "H128 1.02, H129 1.03, Si71 1.75", "H128": "O127 1.02"}, "bader_charges_e": {"Si71": 3.22, "O77": -1.54, "O127": -1.48, "H128": 0.72}, "gap_eV": {"r²SCAN+rVV10": 5.91, "HSE06-D3(BJ)": 6.97}, "dipole_e_Å": 0.15}, {"state": "the path's end", "is": "a minimum", "energy_eV": -0.28, "lengths_Å": {"Si71–O127": 1.65, "O77–H128": 0.99, "O127–H128": 3.01, "Si71–O77": 3.29}, "stiff_vibrations_per_cm": [3319, 3465, 3547, 3748, 3866], "bonded_neighbours_Å": {"Si71": "O121 1.61, O111 1.62, O124 1.64, O127 1.65", "O77": "H128 0.99, Si67 1.64", "O127": "H129 0.98, Si71 1.65", "H128": "O77 0.99"}, "bader_charges_e": {"Si71": 3.22, "O77": -1.51, "O127": -1.51, "H128": 0.7}, "gap_eV": {"r²SCAN+rVV10": 5.98, "HSE06-D3(BJ)": 7.12}, "dipole_e_Å": -0.33}, {"state": "the surface after the step", "is": "a minimum", "lengths_Å": {"O77–H128": 0.98}, "stiff_vibrations_per_cm": [3382], "bonded_neighbours_Å": {"O77": "H128 0.98, Si67 1.63", "H128": "O77 0.98"}, "bader_charges_e": {"O77": -1.48, "H128": 0.66}, "gap_eV": {"r²SCAN+rVV10": 6.3, "HSE06-D3(BJ)": 7.41}, "band_edges_from_the_vacuum_eV": {"r²SCAN+rVV10": {"highest_filled": -8.35, "lowest_empty": -2.05}, "HSE06-D3(BJ)": {"highest_filled": -9.27, "lowest_empty": -1.85}}, "dipole_e_Å": -0.23}, {"state": "the leaving gas", "is": "a molecule of SiH₄O₄", "lengths_Å": {"Si71–O127": 1.63}, "stiff_vibrations_per_cm": [3854, 3855, 3865, 3867], "bonded_neighbours_Å": {"Si71": "O111 1.63, O124 1.63, O121 1.63, O127 1.63", "O127": "H129 0.96, Si71 1.63"}, "bader_charges_e": {"Si71": 3.23, "O127": -1.45}, "homo_lumo_gap_eV": {"r²SCAN+rVV10": 7.21, "HSE06-D3(BJ)": 7.94}}]}, "structures": {"about": "Positions in Å of the reacting groups and the atoms that hold them, with the vacuum along +z. The minima and saddles are r²SCAN+rVV10's. The slab is periodic in its plane, so two bonded atoms may be printed a cell apart.", "the path's start": "Si67 5.29 6.95 13.44; Si71 4.37 8.24 15.94; O77 4.73 8.23 14.31; O111 5.75 8.32 16.76; H116 6.59 8.32 16.27; O121 3.33 9.46 16.17; H123 3.78 10.32 15.97; O124 3.61 6.84 16.32; H126 2.69 6.66 16.02; O127 4.97 11.40 15.26; H128 4.87 11.26 14.29; H129 4.50 12.25 15.39", "saddle 1": "Si67 5.14 7.24 13.65; Si71 4.39 9.86 16.15; O77 4.70 8.66 14.22; O111 5.90 9.45 16.54; H116 6.44 8.85 16.01; O121 3.95 10.90 17.34; H123 4.65 11.20 17.93; O124 3.07 8.88 16.20; H126 3.17 8.12 15.62; O127 4.41 11.08 14.92; H128 4.57 10.93 13.91; H129 3.88 11.93 15.03", "saddle 2": "Si67 5.13 7.24 13.60; Si71 4.54 10.09 16.67; O77 4.66 8.65 14.16; O111 6.02 9.55 16.96; H116 6.53 8.98 16.36; O121 4.07 11.15 17.77; H123 4.72 11.52 18.37; O124 3.35 9.04 16.38; H126 3.65 8.57 15.55; O127 4.70 11.00 15.19; H128 4.75 10.33 14.42; H129 4.11 11.81 14.94", "the path's end": "Si67 5.21 7.16 13.53; Si71 4.59 10.36 16.86; O77 4.89 8.68 14.05; O111 5.89 9.47 17.23; H116 6.45 9.06 16.56; O121 3.91 10.98 18.19; H123 4.46 11.48 18.79; O124 3.38 9.49 16.16; H126 3.79 9.01 15.41; O127 5.11 11.51 15.81; H128 5.15 9.50 13.56; H129 4.44 12.10 15.41"}, "run_times": ["search for the lowest product with the learned potential PET-MAD and D3(BJ), 3 runs (123 to 129 atoms): 444 to 775 s each on 16 vCPUs (AMD EPYC, Intel Xeon).", "relaxations with the learned potential PET-MAD and D3(BJ) (126 atoms): 801 s on 8 vCPUs (AMD EPYC).", "search for the step's paths with the learned potential PET-MAD and D3(BJ) (129 atoms): 8,084 s on 16 vCPUs (AMD EPYC).", "starts for a second search with the learned potential PET-MAD and D3(BJ) (129 atoms): 686 s on 8 vCPUs (AMD EPYC).", "searches for saddles and their ends with a learned potential, and not DFT (129 atoms): 166 s on one shared H100.", "single points on a second search's paths with the learned potential PET-MAD and D3(BJ) (129 atoms): 294 s on 4 vCPUs (Intel Xeon).", "first guesses at the step's saddles with the learned potential PET-MAD and D3(BJ) (129 atoms): 665 s on 16 vCPUs (AMD EPYC).", "relaxations with a learned potential, and not DFT (120 atoms): 34 s on one shared H100.", "checks of the proposed structures with the learned potential PET-MAD and D3(BJ) (129 atoms): 66 s on 8 vCPUs (AMD EPYC).", "single points of a molecule or a capped cluster in HSE06-D3(BJ), ωB97M-V, r²SCAN+rVV10, in a triple-zeta basis, in PySCF, 8 runs (3 to 15 atoms): 12 to 95 s each on 8 vCPUs (AMD EPYC, Intel Xeon).", "CCSD(T) of a molecule or a capped cluster in a triple-zeta basis, with MP2 in a quadruple-zeta one, in PySCF, 4 runs (3 to 12 atoms): 6 to 73 s each on 8 vCPUs (AMD EPYC, Intel Xeon).", "CCSD(T) of a molecule or a capped cluster in a triple-zeta basis, with MP2 in a quadruple-zeta one, in PySCF, 4 runs (15 atoms): 174 to 210 s each on 16 vCPUs (AMD EPYC, Intel Xeon)."]}